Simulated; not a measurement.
{"fragment": "CH3CH2CH2C", "formula": "C4H7", "face": "Pt(111)", "about": "Part of a network of reactions for the thermal atomic layer deposition of Pt on itself. The slab was cut from the crystal at rev-vdW-DF2's lattice (a = 3.954 Å), and is 6.8 Å thick, with its lowest 50% of atoms held. In rev-vdW-DF2's tests of this slab with Cl, CO and an adatom, a finer k-mesh than the energies' moved an energy of adsorption by up to 0.02 eV (1.5%), a wider cell (where the site was the same) by 0.03 eV (1.7%), and more held layers by 0.04 eV (2.7%), where the percentages are of those energies' mean size.", "method": "Plane-wave PAW DFT. rev-vdW-DF2 made the structures and vibrations, from starts that learned potentials proposed, and r²SCAN+rVV10, optB88-vdW and RPBE are single points on those structures. optB88-vdW is close kin to rev-vdW-DF2, so their agreement shows little, and RPBE has no dispersion, so it binds large fragments too weakly. A star marks what is adsorbed. Each fragment is alone in its cell on a clean face, where a film that grows is crowded and rough. Energies are electronic, with no zero-point energy unless they say so. The slab is Pt76, with its lowest 38 atoms held, in a cell of 1.29 nm² by 25 Å, with a dipole correction. Its k-mesh is 2×2 shifted for structures and 3×3 shifted for energies, which are extrapolated from a Gaussian smearing of 0.2 eV. Each energy had a search for lower electronic states. rev-vdW-DF2's also tested for a magnet, and the other methods have spin only where it found one. Free molecules and solids were relaxed in rev-vdW-DF2 too, in cells and meshes of their own, and each method has one cutoff for them and the slab. Atoms count as bonded within 1.22 times the sum of their covalent radii plus 0.1 Å, and hollows of different stacking aren't told apart. Wavenumbers are with the slab held still, so by the reduced mass the stretch of a bond to one of its atoms is too low, by up to about half where that atom is much the lighter.", "search": "The learned potential PET-MAD relaxed 112 starts, which were made by docking it at random sites. It then tried 64 changes to the lowest. Another learned potential relaxed 144 more starts. DFT relaxed 5 of the proposed structures.", "known_errors": ["Against 9 binding energies of H, O and small molecules on Ru, Rh and Ir, derived from measurements, the mean absolute error was 0.33 eV (29% of the mean size) in rev-vdW-DF2, 0.49 (43%) in r²SCAN+rVV10, 0.33 (29%) in optB88-vdW and 0.29 (25%) in RPBE. In rev-vdW-DF2, all of them were too strong. RPBE's error is mostly that of NH₃ and two alkanes, which it binds too weakly or not at all. In rev-vdW-DF2, 7 differences between them of over 0.2 eV (0.61 on average) were 25% off, and 100% had the right sign. So rev-vdW-DF2 missed our pass mark (0.2 eV and 25%, with differences under 50% off and 85% right in sign). Trends between faces are barely tested. No measured case had a halogen, a precursor or a large ligand, or was on Mo or a compound.", "A random 75 early fragments were searched again, about three times as hard and from another seed. In rev-vdW-DF2 that found a state over 0.1 eV lower (3% of a mean formation energy) in 6 of them, by at most 0.8 eV. The larger ones among them had had about 50 to 65 starts on PET-MAD, where later ones have 112."], "first_starts_that_became_something_else_on_PET-MAD": {"CH3CH2CHC* + H*": 1}, "formation_energy_eV": {"reaction": "4 CH4(g) → CH3CH2CH2C* + 4.5 H2(g)", "rev-vdW-DF2": 1.89, "r²SCAN+rVV10": 2.01, "optB88-vdW": 1.9, "RPBE": 3.18, "range": "1.29 eV, 57% of their mean size (0.12 eV without RPBE)", "signs": "agree"}, "in_rev-vdW-DF2": {"bonded": "C to 3 Pt", "bonds_to_the_slab_Å": {"C1–Pt(s)": [2.01, 2.01, 2.01]}, "own_bonds_Å": {"C1–C2": 1.5, "C2–C5": 1.54, "C5–C8": 1.52}, "bader_charge_e": -0.02, "bader_charges_e": {"C1": -0.21, "C2": 0.05, "C5": 0.06, "C8": 0.02}, "work_function_eV": {"clean": 5.95, "with_it": 5.36}, "d_band_centre_of_the_bonded_atoms_when_clean_eV": -2.18, "largest_move_of_a_slab_atom_Å": 0.14, "wavenumbers_cm-1": "40 79 104 144 185 254 372 401 455 571 752 811 861 998 1037 1051 1072 1184 1225 1282 1313 1359 1383 1422 1433 1438 2900 2907 2925 2944 2959 2980 3008", "poses_and_their_eV_above_it_on_the_structures_mesh": [["C to 3 Pt", 0.0], ["C to 3 Pt", 0.1]], "structure_Å": "C1 0.00 0.00 1.28; C2 -0.07 0.01 2.77; H3 -1.13 -0.11 3.04; H4 0.24 1.01 3.13; C5 0.77 -1.08 3.47; H6 0.36 -1.21 4.49; H7 0.63 -2.04 2.95; C8 2.26 -0.74 3.57; H9 2.42 0.19 4.13; H10 2.71 -0.62 2.57; H11 2.81 -1.54 4.08; Pt(s) 1.64 0.19 0.14; Pt(s) -0.98 1.32 0.13; Pt(s) -0.65 -1.52 0.13"}, "run_times": ["a search for a fragment's poses with the learned potential PET-MAD (87 atoms): 450 s on 16 vCPUs (Intel Xeon).", "relaxations with a learned potential, and not DFT (87 atoms): 23 s on one shared H100.", "rev-vdW-DF2 relaxation of a slab, 6 runs (76 to 87 atoms): 85 to 282 s each on 16 vCPUs (AMD EPYC, Intel Xeon).", "rev-vdW-DF2 single point on a slab, with a search for lower electronic states, 3 runs (76 to 87 atoms): 26 to 1,052 s each on 16 vCPUs (AMD EPYC).", "r²SCAN+rVV10 single point on a slab, with a search for lower electronic states, 2 runs (76 to 87 atoms): 201 to 455 s each on 16 vCPUs (AMD EPYC, Intel Xeon).", "optB88-vdW single point on a slab, with a search for lower electronic states, 2 runs (76 to 87 atoms): 106 to 166 s each on 16 vCPUs (AMD EPYC, Intel Xeon).", "RPBE single point on a slab, with a search for lower electronic states, 2 runs (76 to 87 atoms): 88 to 163 s each on 16 vCPUs (Intel Xeon).", "rev-vdW-DF2 force constants of an adsorbate by finite differences in the DFT code, 2 runs (87 atoms): 766 to 1,311 s each on 16 vCPUs (AMD EPYC, Intel Xeon)."]}